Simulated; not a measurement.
{"formula": "Sr2Pt4CuGe3", "space_group": "P-4m2", "property": "relaxed structure and formation energy", "method": {"name": "r²SCAN", "program": "our DFT code", "known_error": "On alloys and other crystals with few anions or none in our tests, it missed measured formation enthalpies by 0.05 eV per atom and volumes by 1.5% on average. Its competing phases and elements may have used any of our builds. Put on one zero, their energies agreed within 0.13 meV per atom in nine of ten, but about one magnetic run in fifty ended in another state."}, "notes": ["A learned potential took the relaxation's first steps, and DFT finished it. No distortion of lower symmetry was looked for, except any that an order of spins or orbitals brings, so the crystal may be unstable against one.", "The values with spin–orbit coupling rest on a further run, with no atom moved. All the others leave it out. In our tests on six compounds, our DFT code and VASP differed by 0.01 eV per atom on average in the coupling's effect on the formation energy.", "The hull is built from a list of measured and predicted phases of these elements, in the same method. Most of those were relaxed by a learned potential and then loosely by DFT, which in a few left the potential's cell as it was.", "In our tests the cohesive energies of 22 transition metals missed by 0.4 eV per atom on average, and a compound carries its elements' errors in proportion.", "The states at the Fermi level are averaged over about 0.1 eV.", "A label such as Pt1 counts that element's sites, in the structure's order.", "The formation energy is relative to fcc Sr (ferromagnetic in r²SCAN, unlike the real metal; the moments lower that metal by about 8 meV per Sr atom), fcc Pt, fcc Cu and diamond Ge.", "Our list of phases has no other structure of this formula, so none was compared."], "structure": {"cell": {"a": 4.375, "c": 10.112}, "sites": [["Sr", "2g", 0, 0.5, 0.2568], ["Pt", "1a", 0, 0, 0], ["Pt", "1b", 0.5, 0.5, 0], ["Pt", "2g", 0, 0.5, 0.6275], ["Cu", "1c", 0.5, 0.5, 0.5], ["Ge", "1d", 0, 0, 0.5], ["Ge", "2g", 0, 0.5, 0.8731]], "relaxed_in": "r²SCAN", "before_relaxation": {"source": "a calculated one from the Alexandria database", "space_group": "P-4m2", "cell": {"a": 4.433, "c": 10.152}, "sites": [["Sr", "2g", 0, 0.5, 0.2568], ["Pt", "1a", 0, 0, 0], ["Pt", "1b", 0.5, 0.5, 0], ["Pt", "2g", 0, 0.5, 0.628], ["Cu", "1c", 0.5, 0.5, 0.5], ["Ge", "1d", 0, 0, 0.5], ["Ge", "2g", 0, 0.5, 0.8742]]}}, "values": {"formation_energy_eV_per_atom": -0.781, "energy_above_hull_meV_per_atom": 9, "cohesive_energy_eV_per_atom": 4.97, "band_gap_eV": 0.0, "states_at_fermi_level_per_eV_per_atom": 0.48, "unenhanced_sommerfeld_coefficient_mJ_per_K2_per_mol_of_atoms": 1.12, "density_g_per_cm3": 10.61, "volume_Å3_per_atom": 19.35, "magnetic_order": "none", "formation_energy_with_spin_orbit_eV_per_atom": -0.757, "band_gap_with_spin_orbit_eV": 0.0, "states_at_fermi_level_with_spin_orbit_per_eV_per_atom": 0.5, "dimensions_of_bonding": 3, "is_polar": false, "nearest_neighbours_Å": {"Pt–Ge": 2.48, "Pt–Cu": 2.54, "Sr–Cu": 3.29}, "neighbours": {"Sr": "2 Cu at 3.29 Å, 6 Ge (2 at 3.29 and 4 at 3.36 Å) and 8 Pt (4 at 3.31 and 4 at 3.40 Å) [1 more Ge at 3.88 Å]", "Pt1 and Pt2": "4 Ge at 2.54 Å, 4 Pt at 3.09 Å and 4 Sr at 3.40 Å", "Pt3": "3 Ge (1 at 2.48 and 2 at 2.54 Å), 2 Cu at 2.54 Å and 4 Sr at 3.31 Å", "Cu": "4 Pt at 2.54 Å, 4 Ge at 3.09 Å and 4 Sr at 3.29 Å", "Ge1": "4 Pt at 2.54 Å, 4 Cu at 3.09 Å and 4 Sr at 3.29 Å [distorted cuboctahedron]", "Ge2": "5 Pt (1 at 2.48 and 4 at 2.54 Å) and 4 Sr at 3.36 Å [1 more Sr at 3.88 Å]"}, "lowest_mixture_of_other_formulas": [{"formula": "SrPt2Ge2", "space_group": "P2_1/c", "share_of_atoms": 0.658, "formation_energy_eV_per_atom": -0.858, "structure_is_by_analogy": true}, {"formula": "SrPt3Cu2", "space_group": "P6/mmm", "share_of_atoms": 0.19, "formation_energy_eV_per_atom": -0.587, "structure_is_from": "OQMD"}, {"formula": "SrPtGe", "space_group": "P2_13", "share_of_atoms": 0.111, "formation_energy_eV_per_atom": -0.996, "structure_is_from": "the Materials Project"}, {"formula": "PtCu7", "space_group": "Fm-3m", "share_of_atoms": 0.042, "formation_energy_eV_per_atom": -0.088, "structure_is_from": "Alexandria"}], "energy_above_that_mixture_meV_per_atom": 9}, "notes_on_the_results": {"notes": ["The relaxed crystal is itself among the listed phases, one from Alexandria.", "No lower state came from starting with parallel or opposed spins."]}, "run_times": {"relaxation_and_ground_state": ["The learned potential PET-MAD, first guess at the structure, which DFT may not use (10 atoms): 11 s on 4 vCPUs (AMD EPYC).", "Our DFT code, r²SCAN single point, 9 runs (10 atoms): from 11 s (196 k-points, light settings) to 25 s (192 k-points, spin-polarised, light settings) on 4 vCPUs (AMD EPYC), summing to 3.0 min.", "Our DFT code, r²SCAN single point, 3 runs (20 atoms, spin-polarised, light settings): from 14 s (98 k-points) to 44 s (128 k-points) on 16 vCPUs (AMD EPYC), summing to 80 s.", "Our DFT code, r²SCAN relaxation (10 atoms, 196 k-points, 5 steps): 27 s on 4 vCPUs (AMD EPYC).", "Our DFT code, r²SCAN single point with band energies (10 atoms, 256 k-points, bands at 126 k-points): 18 s on 16 vCPUs (AMD EPYC).", "Our DFT code, r²SCAN single point with density of states (10 atoms, 147 k-points, 1,176-point k-mesh for the density of states): 16 s on 16 vCPUs (AMD EPYC).", "Our DFT code, r²SCAN+SOC single point with density of states (10 atoms, 147 k-points, 1,176-point k-mesh for the density of states): 49 s on 16 vCPUs (AMD EPYC).", "Together these used 58 vCPU-minutes."]}}